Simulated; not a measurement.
{"formula": "AgAuAl", "space_group": "P-6m2", "property": "orbital make-up of the electronic states", "method": {"name": "r²SCAN, with Löwdin's projections of the states", "program": "our DFT code", "known_error": "In our tests on 61 crystals, our DFT code and VASP agreed within 0.05 eV on a centre and 1 point on a share nine times in ten, but another choice of orbitals often changes a share by 10 to 60% of itself, and typically moves a centre by 0.1 eV, or by 0.3 for an early metal's d and 0.7 for a metal's p."}, "notes": ["Our DFT code projects the states on free atoms' orbitals, made orthogonal by Löwdin's method, and our own script averages over energy, so counts and shares are approximate.", "A shell's centre is the mean energy of the middle 80% of its filled states, over all its element's atoms, and its marks are the means around their 10% and 90% points. Its count includes its share of the bonds, so a formally empty shell has one too.", "Energies are from the Fermi level, and states are counted down to −12 eV, or −17 for Al 3p. A shell may have gaps between its marks, so its centre is a mean and needn't be a level. Weight in a distant band can pull a mark far out, and the centre too.", "Densities of states are of both spins, and are converged to about 5%, except beside narrow peaks and in dips. Those at the Fermi level are averaged over about 0.1 eV, so beside a steep edge they take in its tail.", "The rest of the states lies in shells that aren't named, such as most elements' outer s, or in no orbital, as between the atoms. Most metals' empty p shells aren't projected on, so their neighbours' counts and shares take in part of that weight.", "These states are calculated without spin–orbit coupling, which would split Au 5d."], "values": {"filled_shells": {"Ag 4d": {"electrons_per_atom": 9.8, "centre_eV": -5.38, "lower_mark_eV": -6.9, "upper_mark_eV": -4.0}, "Au 5d": {"electrons_per_atom": 9.7, "centre_eV": -5.53, "lower_mark_eV": -7.0, "upper_mark_eV": -3.8}, "Al 3p": {"electrons_per_atom": 2.5, "centre_eV": -4.13, "lower_mark_eV": -7.8, "upper_mark_eV": -0.8}}, "states_at_the_fermi_level_per_eV_per_atom": 0.3, "mean_states_per_eV_per_atom_in_ranges_from_the_fermi_level": {"−1.5 to 0 eV": 0.24, "−0.3 to 0 eV": 0.23, "0 to 0.3 eV": 0.33, "0 to 1.5 eV": 0.26}, "shares_at_the_fermi_level_percent": {"Al 3p": 43, "Au 5d": 12, "Ag 4d": 8, "the rest": 37}, "states_at_the_fermi_level_per_eV_per_atom_of_its_element": {"Ag 4d": 0.071, "Au 5d": 0.1, "Al 3p": 0.38}}, "structure": {"cell": {"a": 4.458, "c": 2.935}, "sites": [["Ag", "1a", 0, 0, 0], ["Au", "1d", "1/3", "2/3", 0.5], ["Al", "1f", "2/3", "1/3", 0.5]], "relaxed_in": "r²SCAN", "starting_structure": "a calculated one from the Alexandria database"}, "ground_state": {"method": "r²SCAN", "program": "our DFT code", "energy_above_hull_meV_per_atom": 110, "magnetic_order": "none"}, "notes_on_the_results": {"notes": ["Within 1.5 eV of the Fermi level the density of states, per eV and atom and averaged over about 0.1 eV, is highest (0.34) at the upper end of that range. Within 1.5 eV of the Fermi level it is lowest (0.21) at −0.30 eV."]}, "run_times": {"this_property": ["Our DFT code, r²SCAN single point with density of states (3 atoms, 972 k-points, 6,358-point k-mesh for the density of states): 20 s on 4 vCPUs (Intel Xeon)."]}}